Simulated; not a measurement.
{"formula": "CaPdF4", "space_group": "P2_1/c", "property": "magnetic ground state among collinear orders", "method": {"name": "r²SCAN", "program": "dft", "known_error": "On insulators without a U in our tests, it told rightly whether a magnet has a net moment or is an antiferromagnet in 124 of 135, missed measured ordered moments by 0.4 μB on average, and gave an order to 9 of 22 that really have none. Its competing phases and elements may have used any of our builds. Put on one zero, their energies agreed within 0.13 meV per atom in nine of ten, but about one magnetic run in fifty ended in another state."}, "notes": ["The moments are spins alone, and a site's is that within a sphere whose radius is about 0.4 of its atom's shortest bond.", "A label such as F1 counts that element's sites, in the structure's order."], "caution": "Some of these results are doubtful; see the notes after them.", "structure": {"cell": {"a": 5.403, "b": 5.481, "c": 5.494, "beta": 92.23}, "sites": [["Ca", "2a", 0, 0, 0], ["Pd", "2d", 0.5, 0, 0.5], ["F", "4e", 0.1683, 0.1639, 0.3461], ["F", "4e", 0.3308, 0.6839, 0.3079]], "relaxed_in": "r²SCAN", "starting_structure": "a calculated one from the Alexandria database"}, "values": {"magnetic_order": "antiferromagnetic", "kind_of_order_is_decided_in_this_method": true, "net_moment_μB_per_formula_unit": 0.0, "site_moments_μB": {"Pd": [1.39, -1.39], "F1": [0.07, -0.07]}, "list_of_orders": [{"order": "the ground state's order (spins opposed in all of the Pd–Pd pairs at 3.86 Å and none at 5.46 Å)", "energy_meV_per_magnetic_atom": -29}, {"order": "spins opposed in all of the Pd–Pd pairs at 3.86 Å and 1/3 at 5.46 Å", "energy_meV_per_magnetic_atom": -29}, {"order": "spins opposed in half of the Pd–Pd pairs at 3.86 Å and all at 5.46 Å", "energy_meV_per_magnetic_atom": -14.9}, {"order": "spins opposed in half of the Pd–Pd pairs at 3.86 Å and 2/3 at 5.46 Å", "energy_meV_per_magnetic_atom": -14.8}, {"order": "parallel spins", "energy_meV_per_magnetic_atom": 0}]}, "ground_state": {"method": "r²SCAN", "program": "dft", "energy_above_hull_meV_per_atom": 37}, "notes_on_the_results": {"notes": ["By their coarse meshes of k-points, the list's energies can be several meV off.", "Another structure of this formula, one from the Materials Project in space group I4/mcm, lies 29 meV per atom below the crystal.", "Spins are opposed in all of the Pd–Pd pairs at 3.88 Å and in none at 5.40 Å. The spins form alternating (001) layers, 2.7 Å apart.", "This is the lowest state found from 11 collinear starts. The list's distances and energies, per Pd, are from rougher runs with fewer k-points, on the structure relaxed from parallel spins. With the two compared states relaxed and with the full k-points, this state lies 32 meV per Pd below parallel spins. The list leaves out further states, from −14.4 up.", "Without a U, the gap in r²SCAN of a compound with moments on an open d shell can be several times too narrow."]}}